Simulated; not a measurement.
{"property": "adsorption energy", "adsorbate": "NO", "adsorbate_name": "nitric oxide", "adsorbate_formula": "NO", "surface": "bare MgO(100)", "series": ["Adsorption of light diatomic gases on bare MgO(100), changing the molecule", "Adsorption of NO on bare oxides, changing the oxide"], "definition": "The energy of the slab with one adsorbate, less those of the relaxed clean slab and the free adsorbate, so that a negative one means binding. It has no zero-point, thermal or spin–orbit term.", "method": "Plane-wave PAW DFT, with a dipole correction and Gaussian smearing of 0.01 eV, extrapolated to none. r²SCAN+rVV10 relaxed the slabs at a cutoff of 570 eV with the Γ point. rev-vdW-DF2, RPBE-D3, HSE06-D3 and ωB97M-V are self-consistent single points on those structures, at 510 eV (570 for ωB97M-V). D3 is the dftd3 library's, with zero damping for RPBE and Becke–Johnson damping for HSE06. The free adsorbate is in a box, at Γ. The DFT code's cutoffs are the middle of a smooth edge, and its single points have its search for lower electronic states. Its runs with the adsorbate are spin-polarised, with the total moment held.", "slab": "The slab was cut from the bulk crystal, with 3 planes, of which the lowest is held. Its back is bare and relaxed. Its cell has 48 Mg and 48 O, and one adsorbate on one side, which is 0.71 per nm².", "search": "The learned potential PET-MAD with D3 proposed poses from 80 starts and 24 further moves. DFT took a few steps in 11 trials, and went on to relax 5. The search was for the whole molecule, and didn't look for its reactions, whose products may lie much lower. Starts were put in contact, so a barrier may lie between the gas and a structure here.", "known_errors": "Against 25 measured energies of small molecules on bare MgO, TiO₂ and ZnO, r²SCAN+rVV10 passed our check. It missed them by 0.12 eV on average (20% of their mean), always binding too strongly, and changes between like cases by 0.08 eV (23%). The other methods' errors in the energies were 9% in rev-vdW-DF2, 17% in RPBE-D3, 24% in HSE06-D3 and 19% in ωB97M-V. None of those adsorbates was a radical or a reactive fragment, so this case counts as unchecked. In 76 adsorptions of molecules on silicon and, less often, its oxide and nitride, mostly weak ones, the mean differences from our values corrected to CCSD(T) were 8% (0.05 eV) for r²SCAN+rVV10, 10% for rev-vdW-DF2, 12% for ωB97M-V, 15% for RPBE-D3 and 17% for HSE06-D3. In 70 random cases, two searches that were at least as thorough as this one differed by over 0.05 eV in five (by up to 1.2 eV, or about 50%), and in a sixth only one of them found a minimum with the molecule whole. So a lower structure is missed in a few per cent or more. In 25 cases, 1.3 to 2 times the area moved the energy by 0.02 eV on average (1%), and 0.19 at most. In 27 cases on nine crystalline faces, a slab half as thick again moved it by 0.01 eV on average (1%) and 0.08 at most, but on rutile TiO₂(110) the thickness moved it by up to 0.3 eV (12%).", "adsorption_energy_eV": {"r²SCAN+rVV10": -0.36, "rev-vdW-DF2": -0.32, "RPBE-D3": -0.3, "HSE06-D3": -0.24, "ωB97M-V": -0.12}, "agreement": "The 5 functionals agree on the sign. They span 0.24 eV, or 67% of r²SCAN+rVV10's value.", "in_r²SCAN+rVV10": {"geometry": {"about": "A bond here is a distance within 0.4 Å of the sum of two covalent radii, or 0.3 Å with H.", "binding": "Its N is bonded to 1 Mg of the surface.", "bonds_to_the_surface": {"adsorbate N to surface Mg (which had bonds to 5 O)": {"ang": [2.39], "bond_index_ICOBI": [0.08]}}, "height_of_its_lowest_N_over_the_outermost_Mg_and_O_ang": 2.14, "its_most_changed_bonds_free_and_adsorbed_ang": {"N–O": [[1.146, 1.158]]}, "largest_move_in_the_slab_but_for_H_ang": {"Mg": 0.05}, "shortest_distance_to_its_periodic_images_ang": 11.01}, "parts_of_the_energy_eV": {"straining_the_slab": 0.03, "straining_the_adsorbate": 0.01, "joining_the_two_in_those_shapes": -0.4}, "rVV10's_term_within_the_whole_eV": -0.1, "bader_charges_e": {"net_on_the_adsorbate's_atoms": -0.17, "at_its_closest_bonds_before_and_after": {"adsorbate N": [0.45, 0.29], "surface Mg (which had bonds to 5 O)": [1.74, 1.75]}}, "dipole_of_the_free_adsorbate_debye": 0.18, "shift_of_the_vacuum_level_on_adsorption_eV": 0.12, "moments_muB": {"free_adsorbate": 1.0, "clean_slab": 0.0, "slab_with_the_adsorbate": 1.0, "of_which_on_the_adsorbate_by_hirshfeld": 0.96}, "vibrations": {"about": "Harmonic and unscaled. The slab is fixed but for atoms bonded to the adsorbate (unless 6.5 or more times as heavy as their partner), so some modes are partly the slab's. The zero-point change is with all of it fixed. The adsorbed list has only modes with over 12% of their kinetic energy on the adsorbate. Modes against the surface are rough, and those under 100 cm⁻¹ aren't listed.", "free_per_cm": [1957], "adsorbed_per_cm": [1838, 310, 289, 155, 119], "change_of_zero_point_energy_on_adsorption_eV": 0.03}, "structure": {"about": "In Å, from the slab's nearest atom, with z along the outward normal.", "cell_ang": [[11.866, 0.0, 0.0], [0.0, 11.866, 0.0], [0.0, 0.0, 21.0]], "adsorbate": ["N 0.81 -0.64 2.11", "O -0.07 -0.85 2.84"], "nearest_atoms_of_the_slab": ["O 0.00 0.00 0.00", "Mg 1.51 -1.50 0.00", "Mg 1.51 1.48 -0.04", "O 2.99 0.00 -0.03", "O 0.01 -2.98 -0.02", "Mg -1.48 -1.51 -0.05", "Mg -1.48 1.49 -0.05", "O 2.98 -2.98 -0.01", "O -2.95 -0.01 -0.01", "O 0.01 2.96 -0.01"]}}, "orbital_levels_from_the_vacuum_eV": {"about": "A thin slab's edges differ from a thick crystal's, and may be those of either face. An empty level within 1.2 eV of the vacuum is left out.", "r²SCAN+rVV10": {"clean_slab_over_the_whole_zone": {"highest_filled": -5.45, "lowest_empty": -1.36}, "free_adsorbate": {"highest_filled": -4.91, "lowest_empty": -3.91}, "with_the_adsorbate_on_the_mesh": {"highest_filled": -4.86, "lowest_empty": -3.35, "shares_of_those_on_the_adsorbate": [0.93, 0.88]}}, "HSE06": {"clean_slab_over_the_whole_zone": {"highest_filled": -6.1, "lowest_empty": -1.22}, "free_adsorbate": {"highest_filled": -5.95, "lowest_empty": -3.13}, "with_the_adsorbate_on_the_mesh": {"highest_filled": -5.89, "lowest_empty": -2.7, "shares_of_those_on_the_adsorbate": [0.9, 0.89]}}}, "runs_below": "They are those on the slab with its adsorbate, and any that ran out of memory. The references' had like inputs, and are left out with their warnings. The first steps were stopped after six on purpose, which the DFT code can call a failure.", "run_times": ["search for poses with the learned potential PET-MAD-S 1.6.0 and D3 (98 atoms): 504 s on 16 vCPUs (AMD EPYC).", "r²SCAN+rVV10 first steps from several poses in the DFT code, 3 runs (98 atoms): 274 to 1,267 s each on 8 vCPUs (AMD EPYC, Intel Xeon).", "r²SCAN+rVV10 relaxation, 5 runs (98 atoms): 87 to 226 s each on 8 vCPUs (AMD EPYC, Intel Xeon).", "r²SCAN+rVV10 forces at displaced structures, for vibrations, in the DFT code (98 atoms): 1,036 s on 8 vCPUs (Intel Xeon).", "r²SCAN+rVV10 single point (98 atoms): 504 s on 8 vCPUs (Intel Xeon).", "rev-vdW-DF2 and RPBE single points (98 atoms): 310 s on 8 vCPUs (Intel Xeon).", "HSE06 single point (98 atoms): 1,053 s on 8 vCPUs (Intel Xeon).", "run in the DFT code that needed more memory: 3,762 s on 8 vCPUs (Intel Xeon).", "ωB97M-V single point (98 atoms): 3,877 s on 16 vCPUs (Intel Xeon)."]}